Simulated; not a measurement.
{"formula": "Y2ScGaN", "space_group": "P4/mmm", "property": "Bader charges", "method": {"name": "r²SCAN, with Bader's analysis of the density", "program": "our DFT code", "known_error": "In our tests on over 100 crystals, our DFT code's and VASP's mean charges of an element differed by 0.01 e in the median, and by about 0.3 e at most, in perchlorates, where our DFT code's match a calculation with all the electrons."}, "notes": ["A Bader charge is not an oxidation state: in a salt it's usually smaller, and in an alloy it also counts how the atoms share the space.", "Our own script averages the atoms' charges, and gives any maximum of the density on a bond between two like atoms of a non-metal or metalloid to those atoms.", "Electrons between the atoms, as in an electride, count as an atom's unless the density has a maximum there."], "values": {"mean_charges_e": {"Y": 1.52, "Sc": 1.41, "Ga": -2.37, "N": -2.1}, "mean_basin_volumes_Å3": {"Y": 16.5, "Sc": 13.1, "Ga": 37.6, "N": 15.1}}, "structure": {"cell": {"a": 4.733, "c": 4.409}, "sites": [["Y", "2e", 0, 0.5, 0.5], ["Sc", "1a", 0, 0, 0], ["Ga", "1c", 0.5, 0.5, 0], ["N", "1b", 0, 0, 0.5]], "relaxed_in": "r²SCAN", "starting_structure": "a calculated one from the Alexandria database"}, "ground_state": {"method": "r²SCAN", "program": "our DFT code", "energy_above_hull_meV_per_atom": 38, "magnetic_order": "none"}, "run_times": {"this_property": ["Our DFT code, r²SCAN single point with Bader charges (5 atoms, 864 k-points): 10 s on 4 vCPUs (AMD EPYC)."]}}